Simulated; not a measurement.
{"formula": "BaSrYWO6", "space_group": "P2", "property": "electric field gradients and quadrupole couplings", "method": {"name": "r²SCAN+U (U = 3 eV on W)", "program": "dft", "known_error": "In our tests on 74 crystals, none a known magnet or with a U, 83 quadrupole couplings lay typically 10% from the measured ones, but small ones can be far off, and in four salts with nearly degenerate d orbitals Fe's Mössbauer splittings were mostly 1.6 to 3 times too large."}, "notes": ["The gradients are for atoms at rest. Vzz is the tensor's principal value of largest size. A coupling is the size of eQVzz/h, for the isotope's tabulated quadrupole moment Q (Stone, IAEA, INDC(NDS)-0833, 2021). A site's number counts its element's sites in the structure's order.", "Spin–orbit coupling is left out, which can move the gradients at and beside W. In our tests it moved some heavy elements' by next to nothing, and Bi's in Bi₂Se₃ by over half.", "We haven't compared a gradient at W1 and W2 with measurement, so the known error doesn't cover it.", "The gradients are those of the magnetic state, whose order, uneven filling of the orbitals or slight distortion can give a site a gradient or an asymmetry that the structure's symmetry forbids. Where it makes a site's atoms differ, the largest is given. An NQR line leaves out the hyperfine field of that order, which would split it.", "The remaining notes are on the crystal's structure and ground state.", "The gap in r²SCAN+U may be too narrow, but a U on Mo or W can also open a gap in a crystal that is really a metal.", "The magnetic orders were compared without spin–orbit coupling, which is strong on W, and can change which is lowest.", "r²SCAN+U can choose the wrong magnetic order, or give one to a crystal that really has none.", "A U can give moments to a compound with one d electron that really has none, as it does the metal SrVO₃, and VO₂, whose ions really pair.", "With a U, an order of the d orbitals can distort a crystal far more than it really does."], "caution": "Some of these results are doubtful; see the notes after them.", "structure": {"cell": {"a": 8.286, "b": 8.442, "c": 8.294, "beta": 90.11}, "sites": [["Ba", "1a", 0, 0, 0], ["Ba", "1b", 0, 0.008, 0.5], ["Ba", "1c", 0.5, 0.503, 0], ["Ba", "1d", 0.5, 0.0043, 0.5], ["Sr", "1a", 0, 0.5053, 0], ["Sr", "1b", 0, 0.502, 0.5], ["Sr", "1c", 0.5, 0.0084, 0], ["Sr", "1d", 0.5, 0.5115, 0.5], ["Y", "2e", 0.2502, 0.2562, 0.2496], ["Y", "2e", 0.2502, 0.7535, 0.7507], ["W", "2e", 0.2514, 0.2581, 0.7499], ["W", "2e", 0.2512, 0.7516, 0.2506], ["O", "2e", 0.0117, 0.2808, 0.7138], ["O", "2e", 0.0213, 0.7331, 0.2866], ["O", "2e", 0.2096, 0.731, 0.012], ["O", "2e", 0.2127, 0.2751, 0.9786], ["O", "2e", 0.2344, 0.0188, 0.762], ["O", "2e", 0.2335, 0.9916, 0.2398], ["O", "2e", 0.2744, 0.4939, 0.7319], ["O", "2e", 0.2752, 0.5167, 0.2666], ["O", "2e", 0.2838, 0.2486, 0.5207], ["O", "2e", 0.288, 0.7624, 0.4882], ["O", "2e", 0.4786, 0.7761, 0.21], ["O", "2e", 0.4879, 0.2327, 0.7913]], "relaxed_in": "r²SCAN+U (U = 3 eV on W)", "starting_structure": "a calculated one from the Materials Project"}, "values": {"sites": {"Ba1": {"Vzz_1e21_V_per_m2": -7.62, "asymmetry": 0.54, "isotope": "137Ba", "quadrupole_coupling_size_MHz": 43.5, "highest_NQR_line_MHz": 22.8}, "Ba2": {"Vzz_1e21_V_per_m2": -4.78, "asymmetry": 0.85, "isotope": "137Ba", "quadrupole_coupling_size_MHz": 27.3, "highest_NQR_line_MHz": 15.2}, "Ba3": {"Vzz_1e21_V_per_m2": 4.55, "asymmetry": 0.98, "isotope": "137Ba", "quadrupole_coupling_size_MHz": 26.0, "highest_NQR_line_MHz": 14.9}, "Ba4": {"Vzz_1e21_V_per_m2": 11.9, "asymmetry": 0.52, "isotope": "137Ba", "quadrupole_coupling_size_MHz": 68.1, "highest_NQR_line_MHz": 35.6}, "Sr1": {"Vzz_1e21_V_per_m2": 9.49, "asymmetry": 0.41, "isotope": "87Sr", "quadrupole_coupling_size_MHz": 70.0, "highest_NQR_line_MHz": 11.5}, "Sr2": {"Vzz_1e21_V_per_m2": 8.62, "asymmetry": 0.05, "isotope": "87Sr", "quadrupole_coupling_size_MHz": 63.6, "highest_NQR_line_MHz": 10.6}, "Sr3": {"Vzz_1e21_V_per_m2": 9.93, "asymmetry": 0.08, "isotope": "87Sr", "quadrupole_coupling_size_MHz": 73.2, "highest_NQR_line_MHz": 12.2}, "Sr4": {"Vzz_1e21_V_per_m2": -5.33, "asymmetry": 0.78, "isotope": "87Sr", "quadrupole_coupling_size_MHz": 39.3, "highest_NQR_line_MHz": 6.22}, "Y1": {"Vzz_1e21_V_per_m2": 4.89, "asymmetry": 0.59}, "Y2": {"Vzz_1e21_V_per_m2": 5.44, "asymmetry": 0.44}, "W1": {"Vzz_1e21_V_per_m2": 12.1, "asymmetry": 0.17}, "W2": {"Vzz_1e21_V_per_m2": 13.6, "asymmetry": 0.15}, "O1": {"Vzz_1e21_V_per_m2": 1.85, "asymmetry": 0.99, "isotope": "17O", "quadrupole_coupling_size_MHz": 1.14, "highest_NQR_line_MHz": 0.303}, "O2": {"Vzz_1e21_V_per_m2": -0.78, "asymmetry": 0.44, "Vzz_axis": "at 75° to its shortest bond (to W)", "isotope": "17O", "quadrupole_coupling_size_MHz": 0.48, "highest_NQR_line_MHz": 0.139}, "O3": {"Vzz_1e21_V_per_m2": 1.97, "asymmetry": 0.75, "Vzz_axis": "at 14° to its shortest bond (to W)", "isotope": "17O", "quadrupole_coupling_size_MHz": 1.22, "highest_NQR_line_MHz": 0.336}, "O4": {"Vzz_1e21_V_per_m2": -0.69, "asymmetry": 0.42, "Vzz_axis": "at 85° to its shortest bond (to W)", "isotope": "17O", "quadrupole_coupling_size_MHz": 0.429, "highest_NQR_line_MHz": 0.125}, "O5": {"Vzz_1e21_V_per_m2": -2.04, "asymmetry": 0.74, "Vzz_axis": "at 90° to its shortest bond (to W)", "isotope": "17O", "quadrupole_coupling_size_MHz": 1.26, "highest_NQR_line_MHz": 0.348}, "O6": {"Vzz_1e21_V_per_m2": 1.83, "asymmetry": 0.99, "isotope": "17O", "quadrupole_coupling_size_MHz": 1.13, "highest_NQR_line_MHz": 0.3}, "O7": {"Vzz_1e21_V_per_m2": 1.79, "asymmetry": 0.53, "Vzz_axis": "towards a neighbouring W", "isotope": "17O", "quadrupole_coupling_size_MHz": 1.11, "highest_NQR_line_MHz": 0.317}, "O8": {"Vzz_1e21_V_per_m2": -2.22, "asymmetry": 0.53, "Vzz_axis": "at 84° to its shortest bond (to W)", "isotope": "17O", "quadrupole_coupling_size_MHz": 1.37, "highest_NQR_line_MHz": 0.392}, "O9": {"Vzz_1e21_V_per_m2": -0.73, "asymmetry": 0.85, "Vzz_axis": "at 86° to its shortest bond (to W)", "isotope": "17O", "quadrupole_coupling_size_MHz": 0.452, "highest_NQR_line_MHz": 0.123}, "O10": {"Vzz_1e21_V_per_m2": -2.29, "asymmetry": 0.68, "Vzz_axis": "along b", "isotope": "17O", "quadrupole_coupling_size_MHz": 1.42, "highest_NQR_line_MHz": 0.396}, "O11": {"Vzz_1e21_V_per_m2": -0.5, "asymmetry": 0.58, "Vzz_axis": "at 84° to its shortest bond (to W)", "isotope": "17O", "quadrupole_coupling_size_MHz": 0.307, "highest_NQR_line_MHz": 0.087}, "O12": {"Vzz_1e21_V_per_m2": -2.57, "asymmetry": 0.63, "Vzz_axis": "at 85° to its shortest bond (to W)", "isotope": "17O", "quadrupole_coupling_size_MHz": 1.59, "highest_NQR_line_MHz": 0.448}}}, "ground_state": {"method": "r²SCAN+U", "program": "dft", "energy_above_hull_meV_per_atom": 28, "magnetic_order": "ferromagnetic", "kind_of_order_is_decided_in_this_method": false}, "notes_on_the_results": {"notes": ["By Löwdin's projections, O10's p orbital along the axis of Vzz holds 1.71 electrons, and the two across it 1.65 each on average; O12's p orbital along the axis of Vzz holds 1.71 electrons, and the two across it 1.65 each on average; O8's p orbital along the axis of Vzz holds 1.71 electrons, and the two across it 1.65 each on average. These counts move charge from anions to cations, so they compare only between sites with like neighbours, and to about 0.03 electron. In our tests an imbalance of under 0.2 electron followed the gradient poorly.", "Where the asymmetry is near 1, Vzz's sign and axis say little.", "The remaining notes are on the crystal's structure and ground state.", "The crystal's relaxation began in space group P222 with 40 atoms in the primitive cell, and didn't keep that symmetry.", "The lowest calculated mixture of competing phases rests on the fitted energy of W, with which that metal's compounds are usually off by 0.1 eV for each of its atoms, and seldom by over 0.3. Alloys and other metal-rich compounds of W are left out in r²SCAN+U, and one of them might lower the mixture.", "The magnetic order is undecided, since the lowest states are too close to rank with confidence.", "The gap depends on the order: in r²SCAN+U and on the same k-points, another state, with opposed spins and no net moment, has a gap that is 0.23 eV wider.", "The electrons with a U may settle in several states, and this is the lowest that a search found in this cell."]}, "run_times": {"this_property": ["r²SCAN+U single point with electric field gradients (40 atoms, 96 k-points, spin-polarised): 3.3 min on 16 vCPUs (Intel Xeon).", "r²SCAN+U single point (40 atoms, 96 k-points, spin-polarised): 5.1 min on 16 vCPUs (Intel Xeon).", "Together these used 2.2 vCPU-hours."]}}